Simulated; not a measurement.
{"title": "On GaF₃(01-12) with one added GaF₃ unit, one Ga atom takes 1 NH₃", "sort": "ligand addition", "process": "A model of a step in thermal atomic layer etching. Materials and reagents are varied systematically, so this pair needn't be a known or workable etch.", "surface": "GaF₃(01-12) with one added GaF₃ unit. The reacting atom is the added Ga. It starts with 6 F as neighbours, of which 1 F is terminal.", "notation": "Each energy is that of its equation's right side less the left, so it's negative where energy is released. What isn't in square brackets is a gas.", "series": [{"series": "On fluorides and fluorinated surfaces, a metal atom takes 1 NH₃", "what_changes": "the surface", "here": "GaF₃(01-12) with one added GaF₃ unit"}, {"series": "On surfaces of GaF₃, a metal atom takes 1 NH₃", "what_changes": "the face or the site", "here": "GaF₃(01-12) with one added GaF₃ unit"}, {"series": "On GaF₃(01-12) with one added GaF₃ unit, one Ga atom takes 1 of a neutral base", "what_changes": "the ligand", "here": "NH₃"}, {"series": "On GaF₃(01-12) with one added GaF₃ unit, one Ga atom takes one NH₃ after another", "what_changes": "their number", "here": 1}], "method": {"slab": "The slab was cut from the crystal, at r²SCAN+rVV10's lattice, as a stoichiometric and nonpolar one whose ending the learned potential PET-MAD chose. Both its sides were relaxed in r²SCAN+rVV10 before its lowest atoms were held. One formula unit was then put on top, in the lowest place that the potential found, as a model of a rough surface. For this record DFT relaxed all but the 56 held atoms of the slab's 196 (Ga₄₉F₁₄₇), in a periodic cell of 14.21 by 14.21 Å at 86° (2.01 nm²) that is 32.5 Å high.", "dft": "Plane-wave PAW DFT in our DFT code, with a cutoff of 570 eV (around which the plane waves fade out), the Γ point alone, Gaussian smearing of 0.02 eV and a dipole correction. Each gas is one molecule in a box, at the same cutoff. Structures were converged on r²SCAN+rVV10's own forces, to 0.03 eV/Å unless a doubt says otherwise, by our optimiser, in which a learned potential only chooses the next point. Each energy is then a single point with a search for lower electronic states, magnetic ones included. The values in HSE06-D3(BJ), rev-vdW-DF2, RPBE and ωB97M-V are such single points on r²SCAN+rVV10's structures, and not those methods' own minima or saddles. RPBE has no dispersion term, so can put a state that dispersion binds, as it does a large adsorbed molecule, far too high.", "search": "Each changed surface was searched with the potential PET-MAD-S 1.6, learned from r²SCAN without spin, with D3(BJ) added, in 192 to 480 relaxations from random starts, short hot dynamics, ligands placed anew and hops of anions. Only forms in which every ligand is whole and bonded to the reacting atom, and no other metal atom has moved by over 1.6 Å, were counted. Those counts include a deeper search, from new starts and with more moves of anions, for the surface without its Ga atom and 3 F. The vacancy was also searched without the limit on moves, which gained 0.1 eV at most. Molecules' shapes and spins were searched with the learned potential OrbMol-v2. DFT relaxed the lowest one or few of each, and its own lowest is given. A lower form may exist.", "crystal": "The bulk crystal is GaF₃ in the space group R-3c, relaxed in r²SCAN+rVV10, with a 5×5×5 mesh of k-points."}, "known_errors": ["This sort of step hasn't been checked against measurements on surfaces.", "A search with twice the effort and another seed led DFT to a form of one of the changed surfaces over 0.1 eV lower in 11 of 46 repeated cases (by up to 1.33 eV). Those repeats were made without any deeper search. On halides, slabs with 1.5 to 2.1 times the atoms changed 12 cases' energies by 0.076 eV on average (2.1% of their mean size), and by at most 0.22. VASP, on the same structures and where it found the same total moments, changed 26 cases' energies by 0.035 eV on average (1.3% of their mean size), and by at most 0.18. A finer k-mesh changed 24 cases' energies by 0.007 eV on average (0.2% of their mean size), and by at most 0.08.", "With two or more ligands on the atom, one search alone can miss a far lower form. ", "Molecules and crystals passed our check of the changes between like cases, against measured or tabulated enthalpies, which include the vibrations that these energies lack. r²SCAN+rVV10's mean errors, with their shares of the enthalpies' mean size, were 0.17 eV (5%) for 19 sublimations of halides, 0.10 eV (9%) for 13 gaseous dimers and adducts, 0.31 eV (33%) for 9 gas reactions that each exchange two to four F for Cl (half of it from InF₃ alone) and 0.33 eV (35%) for 4 reactions that form gaseous acetylacetonates. In the first two groups its values mostly lie above the enthalpies. On r²SCAN+rVV10's structures the four shares were 4, 8, 50 and 52% in HSE06-D3(BJ); 11, 10, 39 and 46% in rev-vdW-DF2; 43, 42, 41 and 53% in RPBE; 4, 5, 35 and 24% in ωB97M-V.", "Energies are electronic ones, extrapolated to no smearing, with no zero-point, thermal or entropy terms and no spin–orbit coupling. They hold for this slab and coverage, and the slab's size wasn't varied for this case.", "These are differences between minima. No barrier was calculated, nor any decomposition of the ligands, and each gas is the one written molecule, though some would condense or form larger ones."], "values": [{"quantity": "energy to take up the last ligand", "definition": "[the starting surface] + NH₃ → [the surface with 1 NH₃ on its Ga atom]", "eV": {"r²SCAN+rVV10": -1.79, "HSE06-D3(BJ)": -1.86, "rev-vdW-DF2": -1.85, "RPBE": -1.59, "ωB97M-V": -1.74}, "agreement": "The 4 methods with dispersion agree on the sign, and span 0.12 eV, or 7% of r²SCAN+rVV10's value. RPBE, without dispersion, has the same sign as r²SCAN+rVV10."}, {"quantity": "energy for the atom to leave with its ligands", "definition": "[the surface with 1 NH₃ on its Ga atom] → [the surface without its Ga atom and 3 F] + GaF₃(NH₃)", "eV": {"r²SCAN+rVV10": 3.05, "HSE06-D3(BJ)": 2.69, "rev-vdW-DF2": 2.47, "RPBE": 1.23, "ωB97M-V": 2.88}, "agreement": "The 4 methods with dispersion agree on the sign, and span 0.58 eV, or 19% of r²SCAN+rVV10's value. RPBE, without dispersion, has the same sign as r²SCAN+rVV10."}, {"quantity": "energy for the atom to leave as its plain halide", "definition": "[the starting surface] → [the surface without its Ga atom and 3 F] + GaF₃", "eV": {"r²SCAN+rVV10": 3.0, "HSE06-D3(BJ)": 2.49, "rev-vdW-DF2": 2.16, "RPBE": 0.95, "ωB97M-V": 2.8}, "agreement": "The 4 methods with dispersion agree on the sign, and span 0.84 eV, or 28% of r²SCAN+rVV10's value. RPBE, without dispersion, has the same sign as r²SCAN+rVV10."}, {"quantity": "energy of the whole removal from this site", "definition": "[the starting surface] + NH₃ → [the surface without its Ga atom and 3 F] + GaF₃(NH₃)", "eV": {"r²SCAN+rVV10": 1.27, "HSE06-D3(BJ)": 0.83, "rev-vdW-DF2": 0.61, "RPBE": -0.36, "ωB97M-V": 1.14}, "agreement": "The 4 methods with dispersion agree on the sign, and span 0.66 eV, or 52% of r²SCAN+rVV10's value. RPBE, without dispersion, has the opposite sign to r²SCAN+rVV10."}, {"quantity": "energy of the whole removal from the bulk crystal", "definition": "[one Ga atom's share of the bulk crystal] + NH₃ → GaF₃(NH₃)", "eV": {"r²SCAN+rVV10": 1.19, "HSE06-D3(BJ)": 0.87, "rev-vdW-DF2": 0.67, "RPBE": -0.16, "ωB97M-V": 1.09}, "agreement": "The 4 methods with dispersion agree on the sign, and span 0.52 eV, or 44% of r²SCAN+rVV10's value. RPBE, without dispersion, has the opposite sign to r²SCAN+rVV10."}], "states": {"about": "All of these are r²SCAN+rVV10's, unless a key names another method. An atom's number is its place in the cell, and a bonded neighbour is any atom within about 1.3 times the sum of the covalent radii. A slab's gap and edges are those of the whole thin slab at its k-points, surface states and underside included, so they aren't the material's own. Where a molecule has no bound empty level, its LUMO is a state of its box. The dipole is the whole cell's, and is positive where its positive end is on top. Numbers differ from state to state. Positions are those of the reacting atom, its ligands and their bonded neighbours, or of the atoms around a vacancy, with the vacuum along +z.", "each": [{"state": "the starting surface", "formula": "Ga₄₉F₁₄₇", "bonded_neighbours_Å": {"Ga193": "F195 1.72, F194 1.91, F196 1.93, F177 1.97, F184 1.98, F172 2.29"}, "bonds_that_tie_it_to_the_surface_Å": {"Ga193": [1.91, 1.93, 1.97, 1.98, 2.29]}, "bader_charges_e": {"Ga193": 2.18}, "gap_eV": {"r²SCAN+rVV10": 4.47, "HSE06-D3(BJ)": 6.02}, "band_edges_from_the_vacuum_eV": {"r²SCAN+rVV10": {"highest_filled": -10.18, "lowest_empty": -5.71}, "HSE06-D3(BJ)": {"highest_filled": -11.37, "lowest_empty": -5.35}}, "dipole_e_Å": 0.08, "positions_Å": "F172 0.56 9.53 14.96; F177 -1.67 8.30 16.71; F184 1.10 10.98 16.79; Ga193 -0.15 9.48 17.13; F194 -1.40 10.79 16.54; F195 -0.20 9.50 18.85; F196 1.08 8.05 16.71"}, {"state": "the surface with 1 NH₃ on its Ga atom", "formula": "Ga₄₉NH₃F₁₄₇", "other_starts_relaxed_by_dft_lie_higher_by_eV": [0.19, 0.19, 0.26], "bonded_neighbours_Å": {"Ga193": "F195 1.72, F194 1.82, F184 1.85, N197 1.91"}, "bonds_that_tie_it_to_the_surface_Å": {"Ga193": [1.82, 1.85]}, "ligands'_bonds_to_metal_atoms_Å": ["NH₃: N197–Ga193 1.91"], "rise_from_its_starting_place_Å": 0.68, "bader_charges_e": {"Ga193": 2.05, "N197": -1.25, "sum over the ligands": 0.25}, "gap_eV": {"r²SCAN+rVV10": 4.42, "HSE06-D3(BJ)": 5.95}, "band_edges_from_the_vacuum_eV": {"r²SCAN+rVV10": {"highest_filled": -9.34, "lowest_empty": -4.93}, "HSE06-D3(BJ)": {"highest_filled": -10.51, "lowest_empty": -4.56}}, "dipole_e_Å": 0.94, "positions_Å": "F184 1.14 11.55 16.81; Ga193 -0.14 10.66 17.81; F194 -1.54 10.97 16.68; F195 -0.25 11.49 19.30; N197 -0.06 8.76 18.01; H198 -0.95 8.38 17.63; H199 0.72 8.27 17.51; H200 -0.01 8.51 19.00"}, {"state": "NH₃", "formula": "NH₃", "bader_charges_e": {"N1": -1.05}}, {"state": "the surface without its Ga atom and 3 F", "formula": "Ga₄₈F₁₄₄", "other_starts_relaxed_by_dft_lie_higher_by_eV": [0.28, 0.46], "bonded_neighbours_Å": {"F172": "Ga44 1.84, Ga48 1.94", "F184": "Ga48 1.74", "F177": "Ga15 1.74", "Ga44": "F173 1.83, F96 1.84, F172 1.84, F171 1.85, F175 1.85", "Ga29": "F78 1.83, F135 1.84, F116 1.84, F77 1.85, F97 1.85"}, "gap_eV": {"r²SCAN+rVV10": 4.49, "HSE06-D3(BJ)": 6.03}, "dipole_e_Å": 0.01, "positions_Å": "Ga29 -2.14 11.32 14.68; Ga44 1.17 7.77 14.68; F172 1.01 9.45 15.44; F177 -2.69 8.33 16.70; F184 1.10 11.87 16.70"}, {"state": "GaF₃(NH₃)", "formula": "GaNH₃F₃", "bonded_neighbours_Å": {"Ga1": "F4 1.75, F2 1.75, F3 1.75, N5 2.04"}, "bader_charges_e": {"Ga1": 2.06, "F2": -0.74, "F3": -0.74, "F4": -0.74, "N5": -1.13}, "homo_lumo_gap_eV": {"r²SCAN+rVV10": 7.44, "HSE06-D3(BJ)": 8.43}, "positions_Å": "Ga1 7.87 8.64 7.91; F2 8.78 9.00 6.46; F3 6.30 7.91 7.69; F4 8.04 9.77 9.24; N5 8.93 7.05 8.63; H6 9.70 6.84 8.01; H7 8.33 6.23 8.69; H8 9.29 7.26 9.55"}, {"state": "GaF₃", "formula": "GaF₃", "bonded_neighbours_Å": {"Ga1": "F4 1.72, F2 1.72, F3 1.72"}, "bader_charges_e": {"Ga1": 2.07, "F4": -0.69}}]}, "run_times": ["r²SCAN+rVV10 relaxation in our DFT code, with the learned potential PET-MAD choosing the steps, 11 runs (192 to 200 atoms): 109 to 380 s each on 16 vCPUs (AMD EPYC, Intel Xeon).", "r²SCAN+rVV10 single point in our DFT code, with a search for lower electronic states, 11 runs (192 to 200 atoms): 132 to 637 s each on 16 vCPUs (AMD EPYC, Intel Xeon).", "search for low forms with the learned potential PET-MAD and D3(BJ), 6 runs (192 to 200 atoms): 2,551 to 5,739 s each on 16 vCPUs (AMD EPYC, Intel Xeon).", "rev-vdW-DF2 single point in our DFT code, with a search for lower electronic states, 4 runs (192 to 200 atoms): 103 to 179 s each on 16 vCPUs (AMD EPYC, Intel Xeon).", "RPBE single point in our DFT code, with a search for lower electronic states, 4 runs (192 to 200 atoms): 83 to 146 s each on 16 vCPUs (AMD EPYC, Intel Xeon).", "HSE06-D3(BJ) single point in our DFT code, with a search for lower electronic states, 3 runs (192 to 196 atoms): 747 to 936 s each on 16 vCPUs (Intel Xeon).", "a run of our DFT code that needed more memory, 3 runs (192 to 196 atoms): 757 to 2,303 s each on 16 vCPUs (AMD EPYC, Intel Xeon).", "ωB97M-V single point in our DFT code, with a search for lower electronic states, 3 runs (192 to 196 atoms): 1,040 to 5,273 s each on 32 vCPUs (AMD EPYC, Intel Xeon).", "HSE06-D3(BJ) single point in our DFT code, with a search for lower electronic states (200 atoms): 25 s on one H100.", "ωB97M-V single point in our DFT code, with a search for lower electronic states (200 atoms): 82 s on one H100.", "search for a molecule's low forms with the learned potential OrbMol-v2, 3 runs (4 to 8 atoms): 16 to 22 s each on 8 vCPUs (AMD EPYC).", "r²SCAN+rVV10 relaxation of a molecule in our DFT code, with the learned potential OrbMol-v2 choosing the steps, 3 runs (4 to 8 atoms): 15 to 19 s each on 16 vCPUs (AMD EPYC).", "r²SCAN+rVV10 single point of a molecule in our DFT code, with a search for lower electronic states, 3 runs (4 to 8 atoms): 29 to 99 s each on 8 vCPUs (AMD EPYC, Intel Xeon).", "rev-vdW-DF2 single point of a molecule in our DFT code, with a search for lower electronic states, 3 runs (4 to 8 atoms): 20 to 91 s each on 8 vCPUs (AMD EPYC, Intel Xeon).", "RPBE single point of a molecule in our DFT code, with a search for lower electronic states, 3 runs (4 to 8 atoms): 10 to 36 s each on 8 vCPUs (AMD EPYC, Intel Xeon).", "HSE06-D3(BJ) single point of a molecule in our DFT code, with a search for lower electronic states, 2 runs (4 atoms): 23 s each on 8 vCPUs (AMD EPYC).", "ωB97M-V single point of a molecule in our DFT code, with a search for lower electronic states, 2 runs (4 atoms): 61 to 68 s each on 8 vCPUs (AMD EPYC).", "HSE06-D3(BJ) single point of a molecule in our DFT code, with a search for lower electronic states (8 atoms): 32 s on 16 vCPUs (Intel Xeon).", "ωB97M-V single point of a molecule in our DFT code, with a search for lower electronic states (8 atoms): 72 s on 16 vCPUs (AMD EPYC).", "r²SCAN+rVV10 single point of the bulk crystal in our DFT code, with a search for lower electronic states (8 atoms): 5 s on 16 vCPUs (AMD EPYC).", "rev-vdW-DF2 single point of the bulk crystal in our DFT code, with a search for lower electronic states (8 atoms): 5 s on 16 vCPUs (AMD EPYC).", "RPBE single point of the bulk crystal in our DFT code, with a search for lower electronic states (8 atoms): 4 s on 16 vCPUs (AMD EPYC).", "HSE06-D3(BJ) single point of the bulk crystal in our DFT code, with a search for lower electronic states (8 atoms): 56 s on 16 vCPUs (AMD EPYC).", "ωB97M-V single point of the bulk crystal in our DFT code, with a search for lower electronic states (8 atoms): 18 s on one H200."]}